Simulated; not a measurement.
{"series": "Mg in place of Pt at the dislocations of Pt", "what_changes": "the dislocation", "about": "These values are gathered from the members' own records, and the series may have further members that aren't given here. A pair of members is compared in the methods that have both. The methods disagree on it if two put it in opposite orders, each by more than any stated margin, and it's otherwise too close to tell if one is within that margin. Signs are counted likewise. A percentage is null where the mean size is within the margin. Agreement between methods doesn't show that they're right.", "quantities": [{"quantity": "the binding energy at the best place found, in eV (positive for attraction)", "methods_and_checks": ["Plane-wave PAW DFT, on periodic arrays of dislocations 1 to 4 nm apart. PBEsol relaxed the structures, or RPBE those of Fe, Co and Ni, and the other methods are single points. This kind of calculation narrowly missed its check against measurements. r²SCAN gave 9 of 13 bindings within a factor of 1.5 (median error 18%), while H in Al, N in Fe, O in Ta and Ag in Al were 36 to 70% too weak. Differences between like cases had 13 of 16 signs right, but a median error of 53%, where 50% was allowed. That covers only the hosts Al, Fe, Ni, Cu, Ag, Ta and W."], "members": [{"member": "1/2⟨110⟩ edge dislocation", "PBEsol": 0.16, "r²SCAN": 0.1, "RPBE": 0.14}, {"member": "1/2⟨110⟩ 60° dislocation", "PBEsol": 0.08, "r²SCAN": 0.02, "RPBE": 0.06}], "agreement": {"margin": 0.03, "all methods": {"on_each_member's_sign": {"agree": 1, "disagree": 0, "too_close_to_tell": 1}, "on_each_pair's_order": {"agree": 1, "disagree": 0}}, "r²SCAN against PBEsol": {"on_each_member's_sign": {"agree": 1, "disagree": 0, "too_close_to_tell": 1}, "on_each_pair's_order": {"agree": 1, "disagree": 0}, "mean_difference": -0.06, "mean_absolute_difference_as_percent_of_the_mean_size": 50.0, "mean_absolute_difference_in_changes_between_members_as_percent_of_their_mean_size": 0.0}, "RPBE against PBEsol": {"on_each_member's_sign": {"agree": 2, "disagree": 0}, "on_each_pair's_order": {"agree": 1, "disagree": 0}, "mean_difference": -0.02, "mean_absolute_difference_as_percent_of_the_mean_size": 16.7, "mean_absolute_difference_in_changes_between_members_as_percent_of_their_mean_size": 0.0}}}]}